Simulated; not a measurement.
{"formula": "Mg3PtAl3Ge2", "space_group": "P-62m", "property": "optical response and colour of a metal", "method": {"name": "r²SCAN", "program": "dft", "known_error": "In our tests on 21 metals, its reflectance near 633 nm missed the measured one by 4 percentage points in the median, but by 19 to 28 in copper, TiN and AuAl₂, and in an earlier test by 38 in VN."}, "notes": ["The spectrum is that of independent particles, without local fields or spin–orbit coupling. The free electrons' damping isn't calculated, but taken as 0.1 eV. The transitions between bands are smeared by 0.1 eV, and their lifetimes, which would smooth peaks and dips, are left out.", "A reflectance is a flat surface's at normal incidence, and the colour is that of its mirror reflection in daylight. They and ε are means over polarisations. The film is free-standing and has that mean ε, and the sunlight is AM1.5G. The sphere is far smaller than the wavelength, and a value for a range is a mean over photon energy. The dip is the lowest clear local minimum from 390 to 750 nm, and its place is only rough.", "The lowest plasmon is taken as the first energy at which ε₁ rises through zero with an ε₂ under 2, or under 5 if that zero is sharp. The strongest peak of energy loss can lie far higher. Over 8 eV ε₁ often grazes zero, so the plasmon can be many eV wide, and another zero could have counted. Its energy hasn't been tested against measurement."], "structure": {"cell": {"a": 6.752, "c": 3.987}, "sites": [["Mg", "3f", 0.4018, 0, 0], ["Pt", "1a", 0, 0, 0], ["Al", "3g", 0.756, 0, 0.5], ["Ge", "2d", "1/3", "2/3", 0.5]], "relaxed_in": "r²SCAN", "starting_structure": "a calculated one from the Alexandria database"}, "values": {"unscreened_plasma_energy_of_free_electrons_eV": 4.34, "least_unscreened_plasma_energy_over_polarisations_eV": 3.76, "polarisation_of_plasmon_and_onset": "along c", "lowest_plasmon_eV": 16.25, "interband_onset_eV": null, "reflectance_percent": {"450 nm": 53, "550 nm": 60, "633 nm": 56, "650 nm": 55}, "permittivity_at_633_nm": {"ε1": 17, "ε2": 28}, "dip_in_reflectance": {"wavelength_nm": 480, "reflectance_percent": 53}, "interband_ε2": {"0.5 eV": 2.9, "0.75 eV": 13, "1 eV": 17, "1.25 eV": 12, "1.5 eV": 20, "2 eV": 29, "3 eV": 27, "5 eV": 7.7}, "colour_CIELAB": {"L*": 81, "a*": -2, "b*": 5, "C*": 5}, "sunlight_absorbed_by_an_opaque_piece_percent": 46, "daylight_through_a_10_nm_film_percent": 14, "width_of_hyperbolic_range_eV": 0.0, "absorption_of_a_small_sphere_in_water_um2_per_um3": {"400 to 700 nm": 9.1, "700 to 1350 nm": 4.2}, "mean_interband_ε2_from_800_to_2500_nm": 14}, "ground_state": {"method": "r²SCAN", "program": "dft", "energy_above_hull_meV_per_atom": 6, "magnetic_order": "none"}, "notes_on_the_results": {"notes": ["The free electrons' plasma energy is 4.34 eV (3.8 across c and 5.3 along c). The plasmon is given for light polarised along c, where the crystal conducts best. That polarisation's ε₁ first rises through zero at 1.00 eV, but with an ε₂ of 12 that is too damped to count as a plasmon. The lowest zero that is sharp, or has little loss, is the plasmon at 16.25 eV.", "Up to 8 eV, the mean ε₂ of the transitions between bands has local peaks of 32 at 2.2 eV and 28 at 3.1 eV. For light polarised along c, the ε₂ of the transitions between bands is already over 1 at 0.3 eV, the lowest energy that is looked at, so no onset is given. A clear window, in which it stays under 1 just above the plasmon, is looked for only where the plasmon lies under 5 eV.", "At 633 nm, depending on the polarisation, it reflects 54% across c and 61% along c, a contrast of 7 points.", "Between 0.5 and 5 eV, a small sphere of it in water absorbs with its most prominent peak at 1.16 eV, where its cross-section for each volume is 5.5 μm² per μm³ and ε is 3.0 + 12i for the polarisation that absorbs most. By 5 eV that cross-section has risen further, to 60. The sphere's plasmon needs ε₁ near −3.5 and a small ε₂.", "From 1.97 eV to 2.52 eV, ε₁ is negative for one polarisation and positive for another, and that is the widest of several such stretches. But to count as hyperbolic it has to be larger in size than ε₂ in both, and no such range is 0.05 eV wide. Within that stretch it comes nearest at 2.22 eV, where ε is 14 + 38i across c and −7.1 + 20i along c."]}, "run_times": {"this_property": ["r²SCAN single point with independent-particle optics (9 atoms, 539 k-points, 95 bands, k·p interpolation between the k-points): 62 s on 4 vCPUs (AMD EPYC)."]}}